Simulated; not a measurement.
{"formula": "Bi2P4O13", "space_group": "C2/c", "property": "point defect", "of": {"defect": "Zr on Bi's site"}, "method": {"name": "r²SCAN supercell at one k-point, searched from several starting structures in PBEsol, corrected for its size, and set against HSE06's band edges", "program": "VASP 6.6.1, with our DFT code for the band edges and the permittivity, and pydefect 0.10.1 for the correction"}, "notes": ["Charges from +1 to −3 were calculated, in a supercell of 114 atoms whose images lie 12.0 Å apart. There, at one mean-value k-point, away from Γ, VASP relaxed 20 defect structures with PBEsol, and then, with r²SCAN, the best at each charge that the defect held. A relaxation stops, often at its first step in the second functional, once it is predicted to gain under 4 meV more in the first or 8 meV in the second, and that gain is counted. One that runs out of steps may have up to 50 meV left. The size correction (after Kumagai and Oba) uses a static permittivity of 10.0 to 17.5 by axis.", "The band edges are HSE06's, by our DFT code, 6.3 eV apart. Aligned by the mean electrostatic potential, HSE06's valence-band top lies 0.78 eV below r²SCAN's, and its conduction-band bottom 0.23 eV above r²SCAN's, whose gap is 5.32 eV with the supercell's settings. These values leave out spin–orbit coupling, which narrows the ground state's gap by 1.00 eV. Unless it is said below, a deep level stays put while those edges move, so its depth changes by that edge's shift.", "Each charge's spin was chosen at a k-point that splits degenerate levels, and in PBEsol unless another came close there, so a higher one may be the true one. Only the nearest neighbours are listed, so longer bonds may be left out.", "The remaining notes are on the crystal's structure and ground state.", "With spin–orbit coupling a gap in r²SCAN is usually too narrow, so it needn't be nearer the real one than the gap without."], "caution": "Some of these results are doubtful; see the notes after them.", "values": {"stable_charges": null, "transition_levels": null, "formation_energy_with_fermi_level_at_valence_band_top_eV": null, "formation_energy_with_fermi_level_in_mid_gap_eV": null}, "structure": {"cell": {"a": 12.035, "b": 6.906, "c": 13.291, "beta": 106.4}, "sites": [["Bi", "8f", 0.1963, -0.0003, 0.0597], ["P", "8f", 0.0105, 0.3569, 0.3632], ["P", "8f", 0.2303, 0.4942, 0.1592], ["O", "4e", 0, 0.267, 0.25], ["O", "8f", 0.0018, 0.1941, 0.4343], ["O", "8f", 0.0966, 0.4994, 0.1569], ["O", "8f", 0.112, 0.4926, 0.3935], ["O", "8f", 0.1999, 0.0061, 0.7272], ["O", "8f", 0.2476, 0.1802, 0.9025], ["O", "8f", 0.249, 0.3276, 0.5988]], "relaxed_in": "r²SCAN", "starting_structure": "a measured one from the Crystallography Open Database"}, "ground_state": {"method": "r²SCAN", "program": "our DFT code", "energy_above_hull_meV_per_atom": 0, "magnetic_order": "none"}, "notes_on_the_results": {"notes": ["The defect's levels aren't settled, since at a charge of −3 the whole cell rearranged. Started from the same rearrangement, the perfect supercell gains nothing that matters in PBEsol, so the rearrangement is the defect's own, and reaches too far for this cell.", "The study goes on without counting those runs of the defect, so none of the numbers below is settled. As the Fermi level rises through the gap, the defect's charge goes from +1 to 0, then −2, then −3. (+1/0) lies 4.11 eV above the valence-band top and 2.22 eV below the conduction-band bottom: its electron traps itself on a single Zr (one with 8 O neighbours). That comes from the closed shell's own orbital, counted from the band edge, which avoids the self-interaction that spreads such a carrier. This level moves with that edge, so HSE06's shift is no part of its depth. (0/−2) isn't settled: it comes out 5.92 eV above the valence-band top and 0.41 eV below the conduction-band bottom, but would move towards the trapped electron's level by as much as that one is too deep, divided by its change of charge. The crossing (+1/−2) doesn't depend on that, and lies 5.32 eV above the valence-band top. (−2/−3) lies 6.07 eV above the valence-band top and 0.26 eV below the conduction-band bottom. A missing state could only deepen the donor level.", "At a charge of +1, it has 7 O at 2.08 to 2.51 Å, where Bi had 6 O at 2.21 to 2.66 Å. At a charge of −2, with one unpaired electron and 83% of the atoms' spin on three Bi, it has 7 O at 2.05 to 2.42 Å, where Bi had 6 O at 2.21 to 2.66 Å (of which 1 O is now 3.67 Å away), and 4 O atoms have moved 0.8 to 0.9 Å off their sites. At a charge of −3, it has 7 O at 2.07 to 2.47 Å, where Bi had 6 O at 2.21 to 2.66 Å (of which 1 O is now 3.61 Å away), and 5 O atoms have moved 0.7 to 0.9 Å off their sites. At a charge of 0 the defect has the trapped electron. 90% of its orbital is on one Zr. The Zr's 8 bonds to O, of 2.08 to 2.55 Å, change by between −0.06 and +0.20 Å.", "Formation energy, not settled: 1.05 eV with the Fermi level in mid-gap (−2.11 eV at the valence-band top and 0.91 eV at the conduction-band bottom), under the conditions of growth that favour the defect most, with chemical potentials, counted from the elements at 0 K, of −6.56 eV for Zr and 0.00 eV for Bi, in equilibrium with elemental Bi, elemental P and solid ZrP₂O₇ (structure by analogy). Where the energy is below zero, the defect would form until it had moved the Fermi level.", "At a charge of 0 the defect can capture a hole from the valence-band top, which frees 4.11 eV. Its luminescence isn't settled, since its levels aren't, so these numbers are only for information. The atoms then move, by 3.8 amu^½ Å in mass-weighted distance, and give 1.11 eV to phonons, so the emission peaks at 3.00 eV. Of that relaxation, 0.42 eV is the correction for the cell's size, mostly for the ions' polarisation beyond it. The motion and its forces are only those within the cell. By the forces that set off that motion, the phonons' mean energy is 89 meV, and so the Huang–Rhys factor is 12. That makes the band 0.74 eV wide at half its height in the cold, and 0.76 eV at 300 K. The two states' parabolas cross 2.0 eV up, which is the classical barrier to capture without light. Any error in HSE06's gap passes into these energies.", "At a charge of −3 at least one starting structure didn't settle, or rearranged the whole cell, and is left out. Where Zr has a partly filled d or f shell, its levels are less sure, since r²SCAN misplaces such a shell. That near the conduction-band bottom, and at so high a charge, (−2/−3) may not lie in the gap at all, given the error of the correction for the cell's size.", "The remaining notes are on the crystal's structure and ground state.", "Without spin–orbit coupling, a wide gap in r²SCAN of an oxide of Bi is typically within about 10% of the measured edge of absorption."], "on_the_method": {"known_error": "Twenty donors' levels were 0.15 eV from measured ones on average, but the seven deeper than 0.1 eV were 0.4 off and the worst 1.4; formation energies were 0.5 eV off for Schottky and Frenkel pairs, nearly all in halides, and a like calculation of neutral oxygen vacancies was 0.8 eV off."}}, "run_times": {"this_property": ["Our DFT code, r²SCAN single point (38 atoms, 24 k-points): 23 s on 4 vCPUs (AMD EPYC).", "Our DFT code, r²SCAN single point (38 atoms, 72 k-points): 15 s on 16 vCPUs (AMD EPYC).", "Our DFT code, HSE06 single point with band energies (38 atoms, 15 k-points, bands at 5 k-points): 4.8 min on 16 vCPUs (AMD EPYC).", "Our DFT code, r²SCAN single point with band energies (38 atoms, 50 k-points, bands at 4 k-points): 34 s on 4 vCPUs (Intel Xeon 6975P-C).", "Our DFT code, r²SCAN DFPT Γ-point phonons, permittivity and Born charges with their ground state (38 atoms, 24 k-points, further k-points of its own for the field's response): 2.4 min on 16 vCPUs (AMD EPYC).", "pydefect, finite-size charge corrections, 28 runs: 2 to 5 s each on 4 vCPUs, summing to 74 s.", "Its runs, timed or not, include those on the perfect crystal, and any on an element, but not those behind its hull of competing phases."]}}